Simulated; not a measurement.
{"formula": "Ba2ScO3Cl", "space_group": "P4/nmm", "property": "elastic stiffness", "method": {"name": "r²SCAN, from the stresses under strains of about 1% with the atoms relaxed, at 0 K", "program": "dft", "known_error": "In our tests of r²SCAN on semiconductors and insulators without moments, the bulk modulus was typically 6% from the measured one (167 crystals), and the shear modulus 4%, mostly too high (57)."}, "notes": ["The constants are the independent ones, in Voigt's notation, with x along a and y in the plane of a and b.", "The first three moduli are a polycrystal's, as Hill's means of Reuss's and Voigt's bounds, and they give the sound speeds and the Debye temperature. The hydrostatic bulk modulus is a single crystal's, in the limit of zero pressure. The minimum conductivity is Cahill's estimate of what vibrations alone would carry in the same solid fully disordered, at high temperature, and isn't the crystal's.", "An elastically stable crystal can still have unstable vibrations.", "The remaining notes are on the crystal's structure and ground state.", "The gap in r²SCAN is typically 20 to 30% too narrow, by our tests."], "values": {"bulk_modulus_GPa": 71.8, "shear_modulus_GPa": 39.4, "young_modulus_GPa": 100.0, "poisson_ratio": 0.27, "elastically_stable": true, "elastic_constants_GPa": {"C11": 139, "C12": 66.6, "C13": 41.3, "C33": 92.6, "C44": 31.1, "C66": 71.8}, "density_g_per_cm3": 5.1, "hydrostatic_bulk_modulus_GPa": 69.2, "bulk_modulus_bounds_GPa": [69.2, 74.4], "shear_modulus_bounds_GPa": [37.2, 41.6], "universal_anisotropy_index": 0.66, "bulk_over_shear_modulus": 1.82, "young_moduli_along_x_y_z_GPa": [102, 102, 76.0], "linear_compressibilities_along_x_y_z_per_TPa": [3.27, 3.27, 7.88], "longitudinal_sound_speed_km_per_s": 4.94, "transverse_sound_speed_km_per_s": 2.78, "mean_sound_speed_km_per_s": 3.09, "debye_temperature_K": 347, "minimum_lattice_thermal_conductivity_W_per_m_K": 0.83}, "structure": {"origin_choice": 2, "cell": {"a": 4.201, "c": 14.888}, "sites": [["Ba", "2c", 0.25, 0.25, 0.0962], ["Ba", "2c", 0.25, 0.25, 0.349], ["Sc", "2c", 0.25, 0.25, 0.7874], ["O", "2c", 0.25, 0.25, 0.9195], ["O", "4f", 0.75, 0.25, 0.2333], ["Cl", "2c", 0.25, 0.25, 0.577]], "relaxed_in": "r²SCAN", "starting_structure": "a calculated one from the Open Quantum Materials Database"}, "ground_state": {"method": "r²SCAN", "program": "dft", "energy_above_hull_meV_per_atom": 0, "magnetic_order": "none"}, "run_times": {"this_property": ["r²SCAN relaxation in a fixed cell for the elastic constants, 4 runs (14 atoms, 64 k-points): from 6 s (5 steps) to 14 s (6 steps) on 16 vCPUs, summing to 37 s.", "r²SCAN relaxation in a fixed cell for the elastic constants (14 atoms, 64 k-points, 3 steps): 23 s on 4 vCPUs (Intel Xeon).", "Together these used 11 vCPU-minutes."]}}